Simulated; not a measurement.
{"formula": "Zn2Sn2AsP3", "space_group": "C2", "property": "point defect", "of": {"defect": "C on As's site"}, "method": {"name": "r²SCAN supercell at one k-point, searched from several starting structures in PBEsol, corrected for its size, and set against HSE06's band edges", "program": "VASP 6.6.1, with our DFT code for the band edges and the permittivity, and pydefect 0.10.1 for the correction", "known_error": "Twenty-four acceptors' levels were 0.26 eV from measured ones on average, and mostly too deep; formation energies were 0.5 eV off for Schottky and Frenkel pairs, nearly all in halides, and a like calculation of neutral oxygen vacancies was 0.8 eV off."}, "notes": ["Charges from +1 to −1 were calculated, in a supercell of 48 atoms whose images lie 10.7 Å apart. There, at one mean-value k-point, away from Γ, VASP relaxed eight defect structures with PBEsol, and then, with r²SCAN, the best at each charge that the defect held. A relaxation stops, often at its first step in the second functional, once it is predicted to gain under 4 meV more in the first or 8 meV in the second, and that gain is counted. One that runs out of steps may have up to 50 meV left. The size correction (after Kumagai and Oba) uses a static permittivity of 13.2 to 13.7 by axis.", "Only the nearest neighbours are listed, so longer bonds may be left out."], "caution": "Some of these results are doubtful; see the notes after them.", "values": {"host_band_gap_eV": 1.39, "stable_charges": [0, -1], "transition_levels": [{"charges": "0/-1", "above_valence_band_eV": 0.02, "below_conduction_band_eV": 1.37, "kind": "shallow acceptor"}], "formation_energy_with_fermi_level_at_valence_band_top_eV": {"0": 3.01, "-1": 3.03}, "formation_energy_with_fermi_level_in_mid_gap_eV": 2.33, "growth_for_these_energies": {"favours_the_defect": "most", "chemical_potentials_from_elements_at_0_K_eV": {"C": 0.0, "As": -0.45}, "in_equilibrium_with": ["elemental C", "elemental Sn", "solid ZnSnAs₂ from the Materials Project", "solid ZnSnP₂ from the Materials Project", "solid Zn₃P₂ from the Materials Project"]}}, "structure": {"cell": {"a": 12.781, "b": 5.695, "c": 5.71, "beta": 116.55}, "sites": [["Zn", "4c", 0.1293, 0, 0.8695], ["Sn", "4c", 0.1256, 0.512, 0.379], ["As", "2a", 0, 0.229, 0], ["P", "2b", 0, 0.7797, 0.5], ["P", "4c", 0.2501, 0.2582, 0.7693]], "relaxed_in": "r²SCAN", "starting_structure": "a calculated one from the Open Quantum Materials Database"}, "ground_state": {"method": "r²SCAN", "program": "our DFT code", "energy_above_hull_meV_per_atom": 3, "magnetic_order": "none"}, "notes_on_the_results": {"notes": ["Aligned by the mean electrostatic potential, HSE06's valence-band top lies 0.24 eV below r²SCAN's, and its conduction-band bottom 0.15 eV above r²SCAN's, whose gap is 1.00 eV with the supercell's settings. These values leave out spin–orbit coupling, which narrows the ground state's gap by 0.04 eV. Unless it is said below, a deep level stays put while those edges move, so its depth changes by that edge's shift.", "The level (0/−1) is shallow: no deeper state of its hole was found by a search that began in PBEsol, and a hydrogen-like model with a calculated band mass of 0.31 free-electron masses binds it by roughly 0.023 eV.", "At a charge of −1, it has 2 Zn at 2.07 Å and 2 Sn at 2.18 Å, where As had 2 Zn at 2.47 Å and 2 Sn at 2.60 Å.", "These energies put the crystal 3 meV per atom above its competing phases of other formulas, which is within the functional's error, so it is taken as level with them, which narrows the chemical potentials' range or fixes them.", "With the Fermi level at the valence-band top, the formation energy is 4.29 eV at a charge of +1. By these runs that charge is never stable, and in a larger cell the defect may not keep it.", "The remaining notes are on the crystal's structure and ground state.", "At its size, the gap in r²SCAN is typically 20 to 40% too narrow, by our tests, and can be under half the real one."]}, "run_times": {"this_property": ["Our DFT code, r²SCAN single point (8 atoms, 48 k-points): 13 s on 4 vCPUs (Intel Xeon Platinum 8488C).", "Our DFT code, HSE06 single point with band energies (8 atoms, 75 k-points, bands at 3 k-points): 86 s on 16 vCPUs (Intel Xeon).", "Our DFT code, r²SCAN single point with band energies (8 atoms, 5×5×5 k-mesh, bands at 4 k-points): 14 s on 4 vCPUs (Intel Xeon).", "Our DFT code, r²SCAN DFPT Γ-point phonons, permittivity and Born charges with their ground state (8 atoms, 128 k-points, 9×9×9 k-mesh for the density and further k-points of its own for the field's response): 2.2 min on 16 vCPUs (AMD EPYC).", "pydefect, finite-size charge corrections, 7 runs: 2 to 3 s each on 4 vCPUs (AMD EPYC), summing to 16 s.", "Its runs, timed or not, include those on the perfect crystal, and any on an element, but not those behind its hull of competing phases."]}}